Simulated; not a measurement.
{"formula": "RbAgFeBr5", "space_group": "C2/c", "property": "magnetic ordering temperature, exchange couplings and magnons", "method": {"name": "r²SCAN+U+rVV10 (U = 2.5 eV on Fe) fit to collinear orders' energies, with a classical Monte Carlo", "program": "The DFT code and UppASD 6.0.2", "known_error": "On oxides and fluorides with a U it was mostly too low, and came within a quarter of the measured ordering temperature for 7 of 9 in our first test but only 1 of 11 in a second, where it gave 0.1 to 2 times the measured one, and it was far too high for a ferromagnetic iodide."}, "notes": ["The couplings are from the energies of collinear orders, with the relaxed crystal held. 14 runs were made, in cells of up to 32 atoms. The k-meshes have 18 to 36 points.", "The Curie–Weiss temperature is much rougher than an ordering temperature, and can have the wrong sign where couplings compete.", "With the same couplings, quantum spins S would have mean-field and Curie–Weiss temperatures (S + 1)/S times as large as these classical ones.", "With a U the couplings and magnons may still be too strong. Classical spins order too low, which can hide that in the temperature.", "The remaining notes are on the crystal's structure and ground state.", "In our tests on five chlorides and bromides, the gap in r²SCAN with a U was up to 1.5 eV too narrow.", "r²SCAN+U+rVV10 can choose the wrong magnetic order, or give one to a crystal that really has none."], "caution": "Some of these results are doubtful; see the notes after them.", "values": {"neel_temperature_K": null}, "structure": {"cell": {"a": 9.516, "b": 12.869, "c": 9.19, "beta": 111.29}, "sites": [["Rb", "4e", 0, 0.3466, 0.25], ["Ag", "4a", 0, 0, 0], ["Fe", "4e", 0, 0.6761, 0.25], ["Br", "4e", 0, 0.0849, 0.25], ["Br", "8f", 0.1249, 0.2176, 0.627], ["Br", "8f", 0.1708, 0.4278, 0.9487]], "relaxed_in": "r²SCAN+U+rVV10 (U = 2.5 eV on Fe)", "starting_structure": "a calculated one from the Alexandria database"}, "ground_state": {"method": "r²SCAN+U+rVV10", "program": "dft", "energy_above_hull_meV_per_atom": 39, "magnetic_order": "antiferromagnetic"}, "notes_on_the_results": {"notes": ["The fit is too poor for any of the figures below to be given as a value. Such a misfit comes from couplings of more than two spins, from orbitals that are filled differently in different orders, or from longer couplings than could be fitted.", "They are fitted to E = −Σ J e·e over pairs of unit vectors, so a positive J favours parallel spins. There are 5 couplings, out to 9.2 Å, which take in those of longer bonds. Of the couplings, 3 are too small to tell from none, and taken as none. The fit misses the energies by 0.61 meV per spin, where those energies span 5.3 meV per spin. The spins are Fe 5.0 μB, by the orders' net moments.", "The chief couplings in meV, each with the first atom's number of such neighbours and how their spins lie: Fe–Fe −1.28 (2 at 7.95 Å, opposed), −0.88 (2 at 9.19 Å, opposed).", "All of one atom's couplings add up to: Fe +4.32 meV. In such a sum each counts as positive where it favours this order. In the model, parallel spins lie 4.3 meV per spin above this order, with the structure held.", "In the model this order is stable against every small turn, so no spiral, canting or other order lies lower.", "In a classical Monte Carlo (UppASD) it orders at 6.9 K, against 17 K in mean field. In one direction its order has next to no stiffness, since its layers or chains are hardly coupled or since couplings cancel, and a lone layer or chain of such spins never quite orders. So the Monte Carlo's figure is only an estimate: the temperature at which the order spreads across the finite sample that was simulated, or across one of its layers. Whether and where the real crystal orders would depend on its anisotropy and on quantum fluctuations, which are left out. The Curie–Weiss temperature is −17 K for these classical spins.", "Magnons, by UppASD's linear spin-wave theory without anisotropy: their band is 1.7 meV wide, and long waves travel at 2.1 km/s in the fastest direction. The long waves' speed in the slowest direction couldn't be settled. But the long waves depend too much on distant couplings for that to be given as a value."]}, "run_times": {"this_property": ["r²SCAN+U+rVV10 single point, 14 runs (spin-polarised): from 8 s (16 atoms, 36 k-points) to 56 s (32 atoms, 24 k-points) on 16 vCPUs, summing to 7.6 min.", "UppASD, classical Heisenberg Monte Carlo temperature scan with the model's ground state and spin waves (4 spins and 8 couplings per cell, supercells of some thousands of spins): 64 s on 16 vCPUs (AMD EPYC).", "Together these used 2.3 vCPU-hours."]}}